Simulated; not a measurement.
{"formula": "Sm4GaSbS9", "space_group": "Aea2", "property": "relaxed structure and ground state", "method": {"name": "r²SCAN-L", "program": "VASP 6.6.1", "in_general": "The crystal is relaxed with density functional theory in VASP, a plane-wave PAW code, using r²SCAN-L, a meta-GGA functional that takes the density's Laplacian in place of the orbitals' kinetic energy, with spin. DFT starts from a learned potential's guess (PET-MAD or PET-OMat) where that lies near the starting structure, and from the starting structure too where the guess goes far. A few collinear magnetic orders are tried wherever a moment survives, and the relaxation keeps the starting symmetry unless such an order lowers it. All this is at 0 K, for perfectly ordered crystals, without zero-point energy, spin–orbit coupling, a Hubbard U or long-range dispersion forces. VASP gives the energies, forces and stresses, and our own optimiser moves the atoms and the cell, with the stress corrected for the finite cutoff. With moments it converges badly in VASP at these settings. In our tests on 16 small magnets a tenth of its runs failed, and only four crystals had a result after four or more hours on 16 CPUs. Four elements that it doesn't take here converged in it to energies that seem too low by over 0.1 eV per atom, and a compound could do the same.", "caveats": ["Sm's empty 4f level may really lie below the conduction band, and narrow the gap.", "Holding 4f in the core can leave false steps in formation energy against La and Lu, which keep it in the valence. We haven't measured them in r²SCAN-L. A frozen 4f shell overstates the lanthanides' contraction. In our r²SCAN tests against measured cells, insulators' volumes were typically 2% too large with Pr or Nd and 1 to 2% too small with Dy to Tm, against 0.5% too large with Y, La or Lu.", "In our tests this functional took one or more elements, which it isn't run on, to energies that seem too low by over 0.1 eV per atom. A compound could do the same.", "Our PAW files hold the 4f electrons of Sm in the core, as those of a trivalent ion, so its 4f moments and levels are left out unless a method treats that shell by name."]}, "notes": ["Sm is calculated as trivalent, with its 4f electrons held in the core, so their moment and levels are left out."], "values": {"volume_Å3_per_atom": 22.98, "density_g_per_cm3": 5.21, "formation_energy_eV_per_atom": -1.752, "band_gap_eV": 2.41, "least_direct_gap_eV": 2.43, "magnetic_order_without_4f_moments": "none"}, "structure": {"cell": {"a": 13.69, "b": 14.075, "c": 14.314}, "sites": [["Sm", "8b", 0.1001, 0.1726, 0], ["Sm", "8b", 0.1039, 0.1102, 0.4503], ["Sm", "8b", 0.1835, 0.166, 0.7179], ["Sm", "8b", 0.1863, 0.3909, 0.4902], ["Ga", "8b", 0.0918, 0.3956, 0.2267], ["Sb", "8b", 0.1133, 0.4212, 0.7627], ["S", "4a", 0, 0, 0.0065], ["S", "4a", 0, 0, 0.6363], ["S", "8b", 0.0083, 0.1925, 0.8203], ["S", "8b", 0.069, 0.2532, 0.5755], ["S", "8b", 0.0808, 0.0927, 0.2531], ["S", "8b", 0.1003, 0.4091, 0.934], ["S", "8b", 0.1888, 0.3027, 0.1325], ["S", "8b", 0.1984, 0.4866, 0.3135], ["S", "8b", 0.245, 0.233, 0.3853], ["S", "8b", 0.2474, 0.0578, 0.0704]], "relaxed_in": "r²SCAN-L", "starting_structure": "a measured one from the Crystallography Open Database", "before_relaxation": {"space_group": "Aea2", "cell": {"a": 13.64, "b": 13.983, "c": 14.166}, "sites": [["Sm", "8b", 0.101, 0.1722, 0], ["Sm", "8b", 0.1038, 0.1119, 0.4441], ["Sm", "8b", 0.1811, 0.1655, 0.7157], ["Sm", "8b", 0.1855, 0.391, 0.4881], ["Ga", "8b", 0.0925, 0.395, 0.2263], ["Sb", "8b", 0.1131, 0.421, 0.7585], ["S", "4a", 0, 0, 0.0058], ["S", "4a", 0, 0, 0.6374], ["S", "8b", 0.0054, 0.195, 0.8206], ["S", "8b", 0.068, 0.2527, 0.5737], ["S", "8b", 0.0819, 0.0933, 0.2454], ["S", "8b", 0.0998, 0.4109, 0.9306], ["S", "8b", 0.1901, 0.3033, 0.1315], ["S", "8b", 0.1982, 0.4878, 0.3125], ["S", "8b", 0.2464, 0.2344, 0.3826], ["S", "8b", 0.2498, 0.0571, 0.0682]]}}, "measured": ["Measured at an unlisted temperature: a = 13.640 Å, b = 13.983 Å and c = 14.166 Å (Chen et al., Journal of the American Chemical Society, 2011; COD 4105840). The relaxed volume is 2.1% larger. In the measured cell, the relaxed fractional coordinates put every atom within 0.08 Å of its measured place."], "notes_on_the_results": {"notes": ["Relaxed Sm₄GaSbS₉: space group Aea2, 60 atoms in the primitive cell, 22.98 Å³ per atom, 5.21 g/cm³", "Neighbours: Sm1 has 7 S (6 at 2.76 to 2.90 and 1 at 3.46 Å) [1 more S at 3.80 Å]. Sm2 has 7 S (6 at 2.74 to 2.85 and 1 at 3.39 Å) [2 more S at 3.68 to 3.77 Å]. Sm3 has 8 S (6 at 2.75 to 2.88 and 2 at 3.42 to 3.62 Å). Sm4 has 7 S at 2.74 to 3.04 Å [1 more S at 3.79 Å]. Ga has 4 S at 2.28 to 2.33 Å [GaS₄ tetrahedron, angles 105 to 112°]. Sb has 4 S (2 at 2.46, 1 at 2.67 and 1 at 2.83 Å) [SbS₄, all to one side, with angles of 80 to 161°]. S1 has 4 Sm (2 at 2.79 and 2 at 2.99 Å). S2 has 2 Ga at 2.33 Å (112° apart) and 4 Sm (2 at 3.39 and 2 at 3.62 Å). S3 has 1 Ga at 2.28 Å and 2 Sm at 2.84 and 2.88 Å. S4, S9 and S10 have 4 Sm at 2.74 to 2.85 Å. S5 has 2 Sb at 2.46 and 2.67 Å and 2 Sm at 2.85 and 3.42 Å. S6 has 1 Sb at 2.46 Å and 4 Sm (3 at 2.82 to 3.04 and 1 at 3.46 Å). S7 has 1 Ga at 2.30 Å and 3 Sm (1 at 2.87, 1 at 2.90 and 1 at 2.93 Å). S8 has 1 Ga at 2.31 Å, 1 Sb at 2.83 Å and 2 Sm at 2.87 and 2.88 Å. The shortest Sm–Sb distance is 3.77 Å, Sb–Sb 3.81 Å, Ga–Ga 3.87 Å and Sm–Ga 3.87 Å.", "Formation energy: −1.752 eV per atom, from rhombohedral Sm (space group R-3m), α-Ga (space group Cmce), rhombohedral Sb (space group R-3m) and orthorhombic S₈ (space group Fddd).", "Holding 4f in the core can leave false steps in formation energy against La and Lu, which keep it in the valence. We haven't measured them in r²SCAN-L. A frozen 4f shell overstates the lanthanides' contraction. In our r²SCAN tests against measured cells, insulators' volumes were typically 2% too large with Pr or Nd and 1 to 2% too small with Dy to Tm, against 0.5% too large with Y, La or Lu. Sm's empty 4f level may really lie below the conduction band, and narrow the gap.", "Magnetism: no moments survive from a start with parallel spins. Sm's 4f moment is left out, since its 4f electrons are held in the core.", "Band gap (r²SCAN-L): 2.41 eV, indirect, from a point near k = (0.33, 0, 0) to the zone-boundary point k = (0, 0, 1). The least direct gap is 2.43 eV, at the zone-boundary point k = (0, 0, 1). Here k is in the reciprocal axes of the conventional cell."]}, "run_times": {"this_calculation": ["The learned potential PET-OMat, first guess at the structure, which DFT may not use (60 atoms): 10 s on 4 vCPUs (AMD EPYC).", "VASP, r²SCAN-L single point, 2 runs (60 atoms): 35 min (3×3×3 k-mesh) and 40 min (4 k-points, spin-polarised, light settings) on 16 vCPUs (AMD EPYC).", "The learned potential PET-OMat, finite-difference Hessian to precondition DFT's relaxation (60 atoms): 18 s on 4 vCPUs (AMD EPYC).", "VASP, r²SCAN-L relaxation (60 atoms, 4 k-points, 4 steps): 25 min on 32 vCPUs (AMD EPYC).", "VASP, r²SCAN-L single point with band energies (60 atoms, 8 k-points, bands at 105 k-points): 93 min on 32 vCPUs (AMD EPYC).", "Together these used 83 vCPU-hours."]}}